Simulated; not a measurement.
{"formula": "BaBiCr2O8", "space_group": "C2/m", "property": "relaxed structure and formation energy", "method": {"name": "r²SCAN+U (U = 1 eV on Cr)", "program": "dft", "known_error": "On oxides and halides with a U in our tests, it missed measured formation enthalpies by 0.03 eV per atom and volumes by 1% on average. Its competing phases and elements may have used any of our builds. Put on one zero, their energies agreed within 0.13 meV per atom in nine of ten, but about one magnetic run in fifty ended in another state."}, "notes": ["A learned potential took the relaxation's first steps, and DFT finished it. No distortion of lower symmetry was looked for, except any that an order of spins or orbitals brings, so the crystal may be unstable against one.", "The values with spin–orbit coupling rest on a further run, with no atom moved and the spins started along c. All the others leave it out. In our tests on four compounds of Pb, formation energies lay 0.12 eV per atom below measured enthalpies on average without the coupling, and 0.03 below with it.", "The hull is built from a list of measured and predicted phases of these elements, in the same method. Most of those were relaxed by a learned potential and then loosely by DFT, which in a few left the potential's cell as it was.", "The energies of the metals with a U, and of O₂, F₂ and Cl₂, each have a shift that is fitted to measured formation enthalpies.", "The states at the Fermi level are averaged over about 0.1 eV.", "A label such as O1 counts that element's sites, in the structure's order.", "The formation energy is relative to bcc Ba, rhombohedral Bi, Cr's fitted energy and O₂'s fitted energy.", "Our list of phases has no other structure of this formula, so none was compared.", "r²SCAN+U can choose the wrong magnetic order, or give one to a crystal that really has none."], "caution": "Some of these results are doubtful; see the notes after them.", "values": {"formation_energy_eV_per_atom": -1.982, "energy_above_hull_meV_per_atom": 122, "band_gap_eV": 0.0, "states_at_fermi_level_per_eV_per_atom": 0.29, "unenhanced_sommerfeld_coefficient_mJ_per_K2_per_mol_of_atoms": 0.68, "density_g_per_cm3": 4.51, "volume_Å3_per_atom": 17.75, "magnetic_order": "ferromagnetic", "kind_of_order_is_decided_in_this_method": false, "net_moment_μB_per_formula_unit": 1.0, "formation_energy_with_spin_orbit_eV_per_atom": -1.939, "band_gap_with_spin_orbit_eV": 0.0, "states_at_fermi_level_with_spin_orbit_per_eV_per_atom": 0.2, "dimensions_of_bonding": 3, "is_polar": false, "nearest_neighbours_Å": {"Cr–O": 1.62, "Bi–O": 2.3, "Ba–O": 2.79}, "neighbours": {"Ba": "12 O at 2.79 to 3.35 Å", "Bi": "6 O (2 at 2.30 and 4 at 2.32 Å) [BiO₆ octahedron, angles 76 to 104°]", "Cr": "4 O (1 at 1.62 and 3 at 1.68 Å) [CrO₄ tetrahedron]", "O1": "1 Cr at 1.68 Å, 1 Bi at 2.30 Å (Cr–O–Bi 160°) and 1 Ba at 2.86 Å", "O2": "1 Cr at 1.62 Å and 3 Ba (1 at 3.08 and 2 at 3.35 Å)", "O3": "1 Cr at 1.68 Å, 1 Bi at 2.32 Å (Cr–O–Bi 152°) and 1 Ba at 2.79 Å"}, "shortest_distances_of_other_pairs_Å": {"Ba–Cr": 3.63, "Ba–Bi": 3.86, "Bi–Cr": 3.88}, "lowest_mixture_of_other_formulas": [{"formula": "BaCrO4", "space_group": "Pnma", "share_of_atoms": 0.5, "formation_energy_eV_per_atom": -2.51, "structure_is_from": "the Materials Project"}, {"formula": "Bi6Cr2O15", "space_group": "Ccc2", "share_of_atoms": 0.287, "formation_energy_eV_per_atom": -1.566, "structure_is_from": "the Materials Project"}, {"formula": "CrO2", "space_group": "P4_2/mnm", "share_of_atoms": 0.125, "formation_energy_eV_per_atom": -2.077, "structure_is_from": "the Materials Project"}, {"formula": "Bi2Cr4O15", "space_group": "P-1", "share_of_atoms": 0.087, "formation_energy_eV_per_atom": -1.592}], "energy_above_that_mixture_meV_per_atom": 122}, "structure": {"cell": {"a": 9.659, "b": 5.708, "c": 7.728, "beta": 91.35}, "sites": [["Ba", "2a", 0, 0, 0], ["Bi", "2c", 0, 0, 0.5], ["Cr", "4i", 0.3354, 0, 0.2235], ["O", "4i", 0.1749, 0, 0.3031], ["O", "4i", 0.3191, 0, 0.014], ["O", "8j", 0.0779, 0.259, 0.7128]], "relaxed_in": "r²SCAN+U (U = 1 eV on Cr)", "before_relaxation": {"source": "a calculated one from the Alexandria database", "space_group": "P-3m1", "cell": {"a": 5.724, "c": 7.83}, "sites": [["Ba", "1a", 0, 0, 0], ["Bi", "1b", 0, 0, 0.5], ["Cr", "2d", "1/3", "2/3", 0.2252], ["O", "2d", "1/3", "2/3", 0.0145], ["O", "6i", 0.1698, 0.8302, 0.2933]]}}, "notes_on_the_results": {"notes": ["The crystal's relaxation began in space group P-3m1 with 12 atoms in the primitive cell, and didn't keep that symmetry.", "Through its 12 O, Ba shares faces with 2 Bi, and edges with 6 Ba and 6 Cr. Through its 6 O, Bi shares faces with 2 Ba, and corners with 6 Cr. Through its 4 O, Cr shares edges with 3 Ba, and corners with 3 Bi.", "The magnetic order is undecided, since the lowest states are too close to rank with confidence.", "Occupations of the d shells' natural orbitals, out of 1 for each spin, with U = 1 eV on Cr: Cr, majority 0.70, 0.44, 0.43 × 2, 0.41 and minority 0.41 × 2, 0.40, 0.37, 0.33.", "The electrons with a U may settle in several states, and this is the lowest that a search found in this cell.", "Its Fermi level lies about 0.3 eV above a gap of about 1.9 eV, with 1 electron between them for every 12 atoms.", "The crystal comes out as a metal with its U, which suits insulators: a U favours moments, and an order of charges or orbitals that would open a gap can be missed."]}, "run_times": {"relaxation_and_ground_state": ["The learned potential PET-OMat, first guess at the structure, which DFT may not use (12 atoms): 7 s on 4 vCPUs (Intel Xeon).", "r²SCAN+U single point, 9 runs (12 atoms): from 9 s (24 k-points, spin-polarised, light settings) to 25 s (48 k-points, spin-polarised) on 4 vCPUs (AMD EPYC), summing to 2.1 min.", "r²SCAN+U single point, 21 runs (spin-polarised): from 8 s (12 atoms, 144 k-points, light settings) to 35 s (24 atoms, 243 k-points) on 16 vCPUs (AMD EPYC), summing to 5.5 min.", "r²SCAN+U search for the lowest filling of the orbitals, 3 runs (12 atoms, 18 k-points, spin-polarised, light settings): 13 s to 3.4 min each on 4 vCPUs (AMD EPYC), summing to 5.8 min.", "r²SCAN+U relaxation, 5 runs (12 atoms, spin-polarised): from 24 s (400 k-points, 2 steps) to 39 s (240 k-points, 7 steps) on 16 vCPUs (AMD EPYC), summing to 2.5 min.", "r²SCAN+U single point with band energies, 3 runs (12 atoms, 486 k-points, spin-polarised): from 27 s (bands at 45 k-points) to 44 s (bands at 297 k-points) on 16 vCPUs (AMD EPYC), summing to 1.7 min.", "r²SCAN+U single point with density of states (12 atoms, 90 k-points, 720-point k-mesh for the density of states, spin-polarised): 26 s on 16 vCPUs (AMD EPYC).", "r²SCAN+U+SOC single point with density of states (12 atoms, 90 k-points, 720-point k-mesh for the density of states): 2.9 min on 16 vCPUs (AMD EPYC).", "Together these used 4.0 vCPU-hours."]}}